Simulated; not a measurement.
{"formula": "C12H16AuS8", "space_group": "P1", "property": "relaxed structure and formation energy", "method": {"name": "r²SCAN+rVV10", "program": "dft", "known_error": "On molecular and organic crystals with hydrogen in our tests, none with a Hubbard U, it put 14 formation energies 0.1 eV per atom below their measured enthalpies, and made volumes 5% too small, on average. Its competing phases and elements may have used any of our builds. Put on one zero, their energies agreed within 0.13 meV per atom in nine of ten, but about one magnetic run in fifty ended in another state."}, "notes": ["The values with spin–orbit coupling rest on a further run, with no atom moved. All the others leave it out.", "The hull is built from a list of measured and predicted phases of these elements, in the same method. Most of those were relaxed by a learned potential and then loosely by DFT, which in a few left the potential's cell as it was.", "In our tests the cohesive energies of 22 transition metals missed by 0.4 eV per atom on average, and a compound carries its elements' errors in proportion.", "The states at the Fermi level are averaged over about 0.1 eV.", "The formation energy leaves out zero-point energy, which matters with so much hydrogen.", "The cohesive energy is relative to free atoms, and not to free molecules.", "An organic compound can lie far above the hull and still keep, since its bonds change only over high barriers.", "The groups are judged by their atoms' distances, and leave out bonds to metals.", "A label such as C1 counts that element's sites, in the structure's order.", "Our list of phases has no other structure of this formula, so none was compared."], "structure": {"cell": {"a": 6.847, "b": 7.673, "c": 9.256, "alpha": 71.81, "beta": 74.62, "gamma": 74.18}, "sites": [["Au", "1a", -0.0011, -0.001, -0.0007], ["C", "1a", 0.0761, 0.1768, 0.6335], ["C", "1a", 0.1697, 0.443, 0.1676], ["C", "1a", 0.2116, 0.3867, 0.3316], ["C", "1a", 0.2622, 0.1677, 0.6676], ["C", "1a", 0.4251, 0.2645, 0.3456], ["C", "1a", 0.4229, 0.5751, 0.7573], ["C", "1a", 0.5991, 0.3499, 0.2287], ["C", "1a", 0.6164, 0.6153, 0.6364], ["C", "1a", 0.7381, 0.823, 0.3293], ["C", "1a", 0.7345, 0.7218, 0.6852], ["C", "1a", 0.8007, 0.6147, 0.8397], ["C", "1a", 0.9161, 0.8311, 0.3662], ["H", "1a", 0.0076, 0.512, 0.1664], ["H", "1a", 0.1919, 0.5114, 0.3715], ["H", "1a", 0.2053, 0.3214, 0.1204], ["H", "1a", 0.2636, 0.5433, 0.0925], ["H", "1a", 0.3314, 0.7023, 0.7912], ["H", "1a", 0.3264, 0.5201, 0.7127], ["H", "1a", 0.4306, 0.1264, 0.3326], ["H", "1a", 0.4678, 0.4687, 0.8593], ["H", "1a", 0.5898, 0.3518, 0.1124], ["H", "1a", 0.5895, 0.4926, 0.2335], ["H", "1a", 0.6399, 0.86, 0.6924], ["H", "1a", 0.6666, 0.6223, 0.9342], ["H", "1a", 0.7499, 0.2647, 0.2504], ["H", "1a", 0.7168, 0.4844, 0.615], ["H", "1a", 0.9124, 0.6776, 0.8604], ["H", "1a", 0.8701, 0.4678, 0.842], ["S", "1a", 0.0109, 0.2597, 0.4515], ["S", "1a", 0.1216, 0.9111, 0.227], ["S", "1a", 0.3051, 0.0902, 0.8571], ["S", "1a", 0.482, 0.2301, 0.5358], ["S", "1a", 0.5229, 0.7474, 0.4579], ["S", "1a", 0.6977, 0.8971, 0.1393], ["S", "1a", 0.8706, 0.0986, 0.7734], ["S", "1a", 0.9757, 0.7597, 0.5499]], "relaxed_in": "r²SCAN+rVV10", "before_relaxation": {"source": "a measured one from the Crystallography Open Database", "space_group": "P1", "cell": {"a": 6.957, "b": 7.938, "c": 9.378, "alpha": 73.39, "beta": 74.62, "gamma": 73.19}, "sites": [["Au", "1a", 0, 0, 0], ["C", "1a", 0.065, 0.1747, 0.6369], ["C", "1a", 0.164, 0.4337, 0.1683], ["C", "1a", 0.1995, 0.3815, 0.3341], ["C", "1a", 0.254, 0.1647, 0.6683], ["C", "1a", 0.4097, 0.2733, 0.351], ["C", "1a", 0.439, 0.5767, 0.7573], ["C", "1a", 0.579, 0.3617, 0.2355], ["C", "1a", 0.6294, 0.6224, 0.6341], ["C", "1a", 0.749, 0.8267, 0.3243], ["C", "1a", 0.7504, 0.7186, 0.6841], ["C", "1a", 0.82, 0.6137, 0.8363], ["C", "1a", 0.911, 0.8367, 0.3623], ["H", "1a", 0.0276, 0.5067, 0.165], ["H", "1a", 0.1745, 0.4926, 0.3689], ["H", "1a", 0.1806, 0.3262, 0.1344], ["H", "1a", 0.2615, 0.501, 0.1029], ["H", "1a", 0.3469, 0.6866, 0.7791], ["H", "1a", 0.3691, 0.5153, 0.7192], ["H", "1a", 0.4252, 0.1551, 0.3307], ["H", "1a", 0.4825, 0.5006, 0.8477], ["H", "1a", 0.5633, 0.3744, 0.134], ["H", "1a", 0.5656, 0.4793, 0.2519], ["H", "1a", 0.6623, 0.836, 0.6985], ["H", "1a", 0.7026, 0.5966, 0.9148], ["H", "1a", 0.7112, 0.2876, 0.2494], ["H", "1a", 0.7205, 0.508, 0.6144], ["H", "1a", 0.8944, 0.6813, 0.8629], ["H", "1a", 0.9077, 0.498, 0.8246], ["S", "1a", 0.008, 0.2517, 0.454], ["S", "1a", 0.1251, 0.9105, 0.2242], ["S", "1a", 0.2982, 0.0908, 0.8586], ["S", "1a", 0.4686, 0.2339, 0.5407], ["S", "1a", 0.5365, 0.7514, 0.458], ["S", "1a", 0.7043, 0.9051, 0.1382], ["S", "1a", 0.8728, 0.0945, 0.7758], ["S", "1a", 0.9828, 0.7587, 0.5467]]}}, "values": {"formation_energy_eV_per_atom": -0.029, "energy_above_hull_meV_per_atom": 115, "cohesive_energy_eV_per_atom": 4.31, "band_gap_eV": 0.0, "states_at_fermi_level_per_eV_per_atom": 0.13, "unenhanced_sommerfeld_coefficient_mJ_per_K2_per_mol_of_atoms": 0.3, "density_g_per_cm3": 2.34, "volume_Å3_per_atom": 11.78, "magnetic_order": "none", "formation_energy_with_spin_orbit_eV_per_atom": -0.031, "band_gap_with_spin_orbit_eV": 0.0, "states_at_fermi_level_with_spin_orbit_per_eV_per_atom": 0.13, "covalent_groups_of_non_metals_per_formula_unit": {"C6H8S4": 2}, "dimensions_of_bonding": 0, "is_polar": true, "nearest_neighbours_Å": {"C–H": 1.09, "C–C": 1.37, "C–S": 1.74, "Au–S": 2.31}, "neighbours": {"Au": "4 S (2 at 2.31 and 2 at 2.32 Å) [AuS₄ square]", "C1, C4, C9 and C12": "1 C at 1.37 Å and 2 S at 1.74 Å", "C2, C6, C7 and C11": "3 H at 1.09 Å and 1 C at 1.52 to 1.53 Å", "C3, C5, C8 and C10": "1 H at 1.09 Å, 2 C at 1.52 to 1.53 Å (C–C–C 112 to 113°) and 1 S at 1.82 to 1.83 Å", "H1, H2, H3, H4, H5, H6, H7, H8, H9, H10, H11, H12, H13, H14, H15 and H16": "1 C at 1.09 Å", "S1, S4, S5 and S8": "2 C at 1.74 to 1.83 Å (104 to 106° apart)", "S2, S3, S6 and S7": "1 C at 1.74 Å and 1 Au at 2.31 to 2.32 Å (C–S–Au 103°)"}, "lowest_mixture_of_other_formulas": [{"formula": "CH4", "space_group": "I-43m", "share_of_atoms": 0.54, "formation_energy_eV_per_atom": -0.258, "structure_is_from": "the Materials Project"}, {"formula": "C", "share_of_atoms": 0.216}, {"formula": "S", "share_of_atoms": 0.189}, {"formula": "AuS", "space_group": "C2/m", "share_of_atoms": 0.054, "formation_energy_eV_per_atom": -0.089, "structure_is_from": "our own calculations"}], "energy_above_that_mixture_meV_per_atom": 115}, "measured": ["Measured at an unlisted temperature: a = 6.957 Å, b = 7.938 Å, c = 9.378 Å, α = 73.39°, β = 74.62° and γ = 73.19° (Branzea et al., Journal of the American Chemical Society, 2016; COD 4130426). The relaxed volume is 6.4% smaller. In the measured cell, the relaxed fractional coordinates put every atom but H within 0.16 Å of its measured place, and every H within 0.38 Å. A measured place of H is often rough, above all where it was found with X-rays, which hardly see H and put it too near the atom that it is bonded to. One C atom's nearest C in the measured crystal lies at 1.30 Å, and in the relaxed one those two lie 1.37 Å apart. Either the calculation or the measurement may be at fault, since published coordinates are often much less sure than the cell.", "Measured: volume 12.58 Å³/atom (293 K, diffraction)."], "notes_on_the_results": {"notes": ["DFT reaches this structure both by itself and after a learned potential has taken the relaxation's first steps. No distortion of lower symmetry was looked for, except any that an order of spins or orbitals brings, so the crystal may be unstable against one.", "Its volume ends 6% smaller than in the measured structure from which it began. The calculation leaves out thermal and zero-point expansion.", "The strongest bonds, judged by their lengths, form separate AuC₁₂H₁₆S₈ groups, and the shortest contact between those is H–H at 2.30 Å. Between atoms other than H it is C–C at 3.50 Å.", "The formation energy is relative to fcc Au, graphite, H₂ molecules and orthorhombic S₈.", "No lower state came from starting with parallel spins.", "Its Fermi level lies about 0.7 eV above a gap of about 0.7 eV, with 3 electrons between them for every 37 atoms, and about 0.4 eV below a gap of about 0.4 eV, with 1 hole between them for every 37 atoms."]}, "run_times": {"relaxation_and_ground_state": ["The learned potential PET-MAD, first guess at the structure, which DFT may not use (37 atoms): 48 s on 4 vCPUs (AMD EPYC).", "r²SCAN+rVV10 single point, 6 runs (37 atoms): from 16 s (24 k-points, spin-polarised) to 1.8 min (240 k-points, spin-polarised) on 16 vCPUs (AMD EPYC), summing to 3.8 min.", "r²SCAN+rVV10 relaxation, 6 runs (37 atoms): from 35 s (45 k-points, 7 steps) to 2.6 min (90 k-points, spin-polarised, 10 steps) on 16 vCPUs (AMD EPYC), summing to 7.3 min.", "r²SCAN+rVV10 single point with band energies (37 atoms, 100 k-points, bands at 304 k-points): 53 s on 16 vCPUs (AMD EPYC).", "r²SCAN+rVV10 single point with density of states (37 atoms, 60 k-points, 480-point k-mesh for the density of states): 50 s on 16 vCPUs (AMD EPYC).", "r²SCAN+rVV10+SOC single point with density of states (37 atoms, 60 k-points, 480-point k-mesh for the density of states): 2.9 min on 16 vCPUs (AMD EPYC).", "Together these used 4.2 vCPU-hours."]}}